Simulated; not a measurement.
{"step": "MoH(Cp)* → MoH* + (Cp)*", "abbreviations": {"Cp": "cyclopentadienyl, C5H5"}, "face": "hexagonal MoSi₂(10-11)", "about": "Part of a network of reactions for the thermal atomic layer deposition of MoSi2 on itself. The slab was cut from the crystal at rev-vdW-DF2's lattice (a = 4.612, c = 6.600 Å), and is 6.8 Å thick, with its lowest 45% of atoms held and Si outermost. In rev-vdW-DF2 it had the lowest surface energy, by only 0.7%, of 24 endings of 6 low-index faces that aren't polar, each in its smallest cell, at chemical potentials midway between those of the film's equilibria with its two neighbouring solids. In rev-vdW-DF2's tests of this slab with Cl, CO and an adatom, a finer k-mesh than the energies' moved an energy of adsorption by up to 0.02 eV (1.5%), a wider cell (where the site was the same) by 0.02 eV (1.3%), and more held layers by 0.03 eV (2.0%), where the percentages are of those energies' mean size. The solid MoSi2 of a cycle's reactions is the usual form, against which this one's static energy is +0.028 eV an atom in rev-vdW-DF2. The film is taken to be this form of the crystal, though it may grow in another, or be amorphous.", "method": "Plane-wave PAW DFT in our DFT code. rev-vdW-DF2 made the structures and vibrations, from starts that learned potentials proposed, and r²SCAN+rVV10, optB88-vdW and RPBE are single points on those structures. optB88-vdW is close kin to rev-vdW-DF2, so their agreement shows little, and RPBE has no dispersion, so it binds large fragments too weakly. A star marks what is adsorbed. Each fragment is alone in its cell on a clean face, where a film that grows is crowded and rough. Energies are electronic, with no zero-point energy unless they say so. The slab is Mo18Si42, with its lowest 27 atoms held, in a cell of 1.07 nm² by 25 Å, with a dipole correction. Its k-mesh is 2×2 shifted for structures and 3×3 for energies, which are extrapolated from a Gaussian smearing of 0.2 eV. Each energy had a search for lower electronic states. rev-vdW-DF2's also tested for a magnet, and the other methods have spin only where it found one. Wavenumbers are with the slab held still, so by the reduced mass the stretch of a bond to one of its atoms is too low, by up to about half where that atom is much the lighter. Reactants and products are each at their lowest found, and apart, from runs that aren't among those timed here. Atoms count as bonded within 1.22 times the sum of their covalent radii plus 0.1 Å, and hollows of different stacking aren't told apart.", "search": "The learned potential PET-MAD began 64 scans, and refined the lowest, which it also tried at 24 other places. Another learned potential climbed from 32 copies of the lowest tops. DFT tried 1 of the lowest paths, and a lower one may exist. Moves between sites and conformers are taken to be faster than the step. One calculator jumped between all these structures, which is the likely cause of any warning on its trajectory's energy.", "known_errors": ["Against 15 barriers of small molecules on Ru, Rh, Ir and NiAl, derived from measurements (three are those of functionals that match molecular beams, one of them RPBE), the mean absolute error was 0.41 eV (46% of the mean size) in rev-vdW-DF2, 0.50 (55%) in r²SCAN+rVV10, 0.35 (39%) in optB88-vdW and 0.16 (18%) in RPBE. On average rev-vdW-DF2 put the 7 from the gas 0.56 eV (77%) too low, the 5 splittings on the surface 0.29 eV (31%) too low and the 3 recombinations 0.28 eV (22%) too high. In rev-vdW-DF2, 29 differences between them of over 0.2 eV (0.87 on average) were 58% off, and 86% had the right sign. So rev-vdW-DF2 missed our pass mark (0.2 eV and 25%, with differences under 50% off and 85% right in sign). RPBE met it. Trends between faces are barely tested. No measured case had a halogen, a precursor or a large ligand, or was on Mo or a silicide.", "In all 26 whole reactions that were checked against tabulated enthalpies (of metal halides, carbonyls and RuO₄), all four methods put the way from the gaseous precursor to the film too far uphill, by a mean 1.6 to 1.9 eV a molecule (47% to 57% of the mean size). Their spread doesn't show this error, and how it's shared among the steps is unknown.", "A random 162 steps were searched again on PET-MAD alone, about three times as hard and from another seed. In rev-vdW-DF2 its top was over 0.1 eV lower (about 14% of a typical barrier) in 24, and that much higher in 11. Only 10 of the lower ones were converged saddles that lead to the products, and those were at most 0.5 eV lower.", "As a test of the program alone, VASP made r²SCAN+rVV10 single points on the same structures for 1099 steps of smaller fragments without spin. Its barriers differed from our DFT code's by a mean 0.004 eV (0.6% of their mean size), and by at most 0.03."], "outcome": "The top is a saddle that was converged on DFT's forces, with a negative curvature along its mode. DFT relaxations from its two sides gave the structures before and after it. Those could stop at 0.05 eV/Å, so either may be a shelf and no true minimum.", "top_above_the_reactants_eV": {"rev-vdW-DF2": 2.71, "r²SCAN+rVV10": 2.94, "optB88-vdW": 2.52, "RPBE": 2.7, "range": "0.42 eV, 15% of their mean size (0.42 eV without RPBE)"}, "reaction_energy_eV": {"rev-vdW-DF2": 2.4, "r²SCAN+rVV10": 2.45, "optB88-vdW": 2.29, "RPBE": 2.34, "range": "0.16 eV, 7% of their mean size (0.16 eV without RPBE)", "signs": "agree"}, "rates": {"about": "By transition-state theory, at kT/h over the highest in free energy of the top and the two sides, with no tunnelling, diffusion or count of equivalent paths. Where two fragments meet, a constant is per site, and is to be multiplied by both coverages. The adsorbate's atoms vibrate harmonically on a rigid slab, with imaginary modes and those under 50 cm⁻¹ raised to that, which understates the entropy of what is loosely bound.", "°C": [200, 300, 400], "forward": {"rev-vdW-DF2_zero_point_change_to_the_top_eV": -0.06, "rev-vdW-DF2_prefactor_over_the_top_at_300_°C_per_s": "9.8e+12", "log10_rate_constant_per_s": {"rev-vdW-DF2": [-15.2, -10.3, -6.8], "r²SCAN+rVV10": [-17.7, -12.3, -8.5], "optB88-vdW": [-13.3, -8.6, -5.4], "RPBE": [-15.1, -10.2, -6.7], "range": [4.4, 3.7, 3.1], "range_without_RPBE": [4.4, 3.7, 3.1]}}, "backward": {"rev-vdW-DF2_zero_point_change_to_the_top_eV": 0.02, "rev-vdW-DF2_prefactor_over_the_top_at_300_°C_per_s": "3.6e+12", "log10_rate_constant_per_s": {"rev-vdW-DF2": [9.1, 9.7, 10.1], "r²SCAN+rVV10": [7.2, 8.1, 8.8], "optB88-vdW": [10.0, 10.4, 10.8], "RPBE": [8.6, 9.3, 9.8], "range": [2.8, 2.3, 2.0], "range_without_RPBE": [2.8, 2.3, 2.0]}}}, "in_rev-vdW-DF2": {"apart": {"MoH(Cp)*": "Mo to 1 Mo and 4 Si", "MoH*": "Mo to 1 Mo and 4 Si", "(Cp)*": "C to 1 Si (×2)"}, "along_the_path": {"before": {"eV_against_the_top_on_the_structures_mesh": -1.28, "parting_Mo1–C10_Å": 2.28, "bonded": "Mo to 1 Mo and 4 Si; C to 1 Si; H to 1 Si"}, "top": {"eV_against_the_top_on_the_structures_mesh": 0.0, "parting_Mo1–C10_Å": 3.67, "bonded": "Mo to 2 Mo and 3 Si; C to 1 Si; H to 1 Si"}, "after": {"eV_against_the_top_on_the_structures_mesh": -0.11, "parting_Mo1–C10_Å": 4.21, "bonded": "Mo to 2 Mo and 4 Si; C to 1 Si; H to 1 Si"}}, "at_the_top": {"bonds_to_the_slab_Å": {"Mo1–Mo(s)": [2.31, 3.14], "Mo1–Si(s)": [2.47, 2.49, 2.85], "C4–Si(s)": [1.97], "H12–Si(s)": [1.61]}, "own_bonds_Å": {"C2–C4": 1.49, "C4–C6": 1.49, "C6–C8": 1.36, "C2–C10": 1.37, "C8–C10": 1.45, "Mo1–H12": 1.99}, "bader_charge_e": -0.87, "bader_charges_e": {"Mo1": 0.31, "C2": -0.06, "C4": -0.58, "C6": -0.06, "C8": -0.04, "C10": -0.06}, "work_function_eV": {"clean": 5.07, "with_it": 4.42}, "d_band_centre_of_the_bonded_atoms_when_clean_eV": -0.19, "largest_move_of_a_slab_atom_Å": 0.33, "wavenumbers_cm-1": "46 57 87 91 107 160 191 233 297 504 555 630 704 739 802 805 892 896 907 943 972 1013 1041 1071 1096 1186 1266 1362 1436 1455 1532 2960 3097 3112 3131 3135", "structure_Å": "Mo1 0.00 0.00 0.55; C2 0.15 -3.47 2.48; H3 1.22 -3.62 2.34; C4 -0.90 -4.34 1.88; H5 -0.77 -5.43 2.00; C6 -2.18 -3.77 2.39; H7 -3.16 -4.17 2.14; C8 -1.90 -2.67 3.14; H9 -2.64 -2.03 3.63; C10 -0.46 -2.48 3.20; H11 0.05 -1.70 3.76; H12 -1.58 -1.12 0.96; Mo(s) 0.13 -0.48 -1.71; Mo(s) -1.26 2.32 -1.15; Si(s) -2.05 -1.69 -0.48; Si(s) 1.26 1.91 -0.38; Si(s) 2.36 -0.70 0.18; Si(s) -0.92 -3.96 -0.05"}}, "doubts": ["Some of these results are doubtful; see the notes after them."], "notes_on_the_results": {"doubts": ["On a rigid slab the saddle has no imaginary mode, so its lowest one is left out of the rates."]}, "run_times": ["a search for a fragment's poses with the learned potential PET-MAD (72 atoms): 591 s on 16 vCPUs (Intel Xeon).", "a search for a step's saddles with the learned potential PET-MAD (72 atoms): 2,234 s on 16 vCPUs (AMD EPYC).", "rev-vdW-DF2 search for a saddle and its ends in our DFT code, with the learned potential PET-MAD choosing the steps (72 atoms): 548 s on 16 vCPUs (Intel Xeon).", "rev-vdW-DF2 relaxation of a slab in our DFT code (60 atoms): 35 s on 16 vCPUs (Intel Xeon).", "rev-vdW-DF2 single point on a slab in our DFT code, with a search for lower electronic states, 3 runs (60 to 72 atoms): 21 to 311 s each on 16 vCPUs (AMD EPYC, Intel Xeon).", "r²SCAN+rVV10 single point on a slab in our DFT code, with a search for lower electronic states, 2 runs (60 to 72 atoms): 77 to 94 s each on 16 vCPUs (AMD EPYC, Intel Xeon).", "optB88-vdW single point on a slab in our DFT code, with a search for lower electronic states, 2 runs (60 to 72 atoms): 38 to 69 s each on 16 vCPUs (Intel Xeon).", "RPBE single point on a slab in our DFT code, with a search for lower electronic states, 2 runs (60 to 72 atoms): 33 to 46 s each on 16 vCPUs (AMD EPYC, Intel Xeon).", "searches for saddles and their ends with a learned potential, and not DFT (72 atoms): 40 s on one shared H100.", "rev-vdW-DF2 force constants of an adsorbate by finite differences in our DFT code, 2 runs (72 atoms): 416 to 679 s each on 16 vCPUs (Intel Xeon)."]}